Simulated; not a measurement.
{"formula": "Ca4NBr5", "space_group": "C2/m", "property": "refractive index and optical absorption", "method": {"name": "r²SCAN+rVV10 by independent particles, moved to HSE06's gap, without excitons, local fields, phonons or spin–orbit coupling", "program": "dft", "known_error": "In our tests on 54 crystals with direct gaps over 1.2 eV, it missed the refractive index measured below the gap by 3% on average, while Abbe numbers were about a quarter too high, and absorption near the edge was often only half the measured."}, "notes": ["The onsets share the error of HSE06's gap. In our tests on 150 semiconductors to which it gave 1 to 4 eV, HSE06 missed the measured gap by 0.3 eV on average, and was up to about 1 eV too narrow in ionic ones.", "Coordinates of k are in the reciprocal axes of the conventional cell.", "The remaining notes are on the crystal's structure and ground state.", "The gap of a halide in r²SCAN+rVV10 is typically 25 to 35% too narrow, by our tests."], "structure": {"cell": {"a": 17.414, "b": 3.935, "c": 7.899, "beta": 103.95}, "sites": [["Ca", "4i", 0.1446, 0, 0.0797], ["Ca", "4i", 0.5005, 0, 0.2141], ["N", "2a", 0, 0, 0], ["Br", "2c", 0, 0, 0.5], ["Br", "4i", 0.3299, 0, 0.1686], ["Br", "4i", 0.3321, 0, 0.6571]], "relaxed_in": "r²SCAN+rVV10", "starting_structure": "a calculated one from the Alexandria database"}, "values": {"refractive_index_at_long_wavelengths": 1.91, "electronic_permittivity": 3.66, "refractive_index_at_589_nm": 1.97, "refractive_index_at_589_nm_by_polarisation": {"perpendicular to the ab plane": 1.96, "along a": 1.97, "along b": 1.97}, "birefringence_at_long_wavelengths": 0.008, "birefringence_at_589_nm": 0.013, "abbe_number": 23, "onset_of_direct_absorption_at_1_per_μm_eV": 3.85, "onset_above_band_gap_eV": 0.06, "onset_of_direct_absorption_at_10_per_μm_eV": 4.19, "direct_absorption_at_589_nm_per_μm": 0, "efficiency_of_an_ideal_solar_cell_0.5_μm_thick_by_direct_absorption_percent": 0.2}, "ground_state": {"method": "r²SCAN+rVV10", "program": "dft", "energy_above_hull_meV_per_atom": 37, "magnetic_order": "none"}, "notes_on_the_results": {"notes": ["Every transition is moved up by 0.76 eV, which makes the least direct gap 3.82 eV, as in HSE06. The band gap in HSE06 is 3.79 eV, and without phonons nothing is absorbed between the two.", "The transition across r²SCAN+rVV10's least direct gap, at the zone-boundary point k = (0.5, 0.5, 0), is weak: its Kane energy 2|p|²/m is 0.13 eV, as a mean over polarisations. No transition at that point up to 3.0 eV higher has a mean Kane energy of 1 eV.", "The polarisations' onsets lie close together: their spread, from where one reaches 1 per μm to where all do, is 0.07 eV.", "Up to 11 eV, the mean ε₂, smoothed by 0.1 eV, has peaks of 2.1 at 4.7 eV and 5.5 at 8.2 eV."]}, "run_times": {"this_property": ["HSE06 single point with band energies (10 atoms, 30 k-points, bands at 4 k-points): 23 s on 16 vCPUs (Intel Xeon).", "r²SCAN+rVV10 single point with independent-particle optics (10 atoms, 80 k-points, 108 bands, k·p interpolation between the k-points): 1.7 min on 4 vCPUs (Intel Xeon).", "r²SCAN+rVV10 single point with independent-particle optics (10 atoms, 80 k-points, 1 k-point for the optics, 41 empty bands): 47 s on 4 vCPUs (Intel Xeon).", "Together these used 16 vCPU-minutes."]}}